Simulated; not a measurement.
{"formula": "Fe3NiSi", "space_group": "P2_13", "property": "relaxed structure and formation energy", "method": {"name": "r²SCAN", "program": "dft", "known_error": "On magnetic metals in our tests, it missed measured formation enthalpies by 0.08 eV per atom and volumes by 2% on average. Its competing phases and elements may have used any of our builds. Put on one zero, their energies agreed within 0.13 meV per atom in nine of ten, but about one magnetic run in fifty ended in another state."}, "notes": ["A learned potential took the relaxation's first steps, and DFT finished it. No distortion of lower symmetry was looked for, except any that an order of spins or orbitals brings, so the crystal may be unstable against one.", "The hull is built from a list of measured and predicted phases of these elements, in the same method. Most of those were relaxed by a learned potential and then loosely by DFT, which in a few left the potential's cell as it was.", "In our tests the cohesive energies of 22 transition metals missed by 0.4 eV per atom on average, and a compound carries its elements' errors in proportion.", "The states at the Fermi level are averaged over about 0.1 eV.", "The formation energy is relative to ferromagnetic bcc Fe, ferromagnetic fcc Ni and diamond Si.", "Our list of phases has no other structure of this formula, so none was compared.", "The relaxed crystal is itself among the listed phases, one from the Materials Project.", "r²SCAN puts the magnetic metals Cr, Fe and Co too low in energy beside many of their compounds, so one that has been made can seem unstable, most of all where that element is among its competing phases. In our tests, the formation energies of CoSb, Co₂P, Zr₂Co, HfCo₂, FeGe, FeSi and Cr₃Si lay about 0.1 to 0.2 eV per atom above measured ones, but those of Pt's alloys with Cr or Fe (CrPt₃, FePt, FePt₃ and Fe₃Pt) lay about as far below.", "r²SCAN can give a metal moments that are too large, or that the real one lacks, and can choose the wrong order."], "values": {"formation_energy_eV_per_atom": -0.254, "energy_above_hull_meV_per_atom": 4, "cohesive_energy_eV_per_atom": 4.92, "band_gap_eV": 0.0, "states_at_fermi_level_per_eV_per_atom": 0.71, "unenhanced_sommerfeld_coefficient_mJ_per_K2_per_mol_of_atoms": 1.68, "density_g_per_cm3": 7.31, "volume_Å3_per_atom": 11.56, "magnetic_order": "ferromagnetic", "kind_of_order_is_decided_in_this_method": true, "net_moment_μB_per_formula_unit": 8.66, "dimensions_of_bonding": 3, "is_polar": false, "nearest_neighbours_Å": {"Ni–Si": 2.29, "Fe–Si": 2.49}, "neighbours": {"Fe": "3 Si (1 at 2.49, 1 at 2.55 and 1 at 2.63 Å), 3 Ni (1 at 2.52, 1 at 2.57 and 1 at 2.59 Å) and 6 Fe (2 at 2.55 and 4 at 2.59 Å)", "Ni": "3 Si at 2.29 Å and 9 Fe (3 at 2.52, 3 at 2.57 and 3 at 2.59 Å) [icosahedron]", "Si": "3 Ni at 2.29 Å and 9 Fe (3 at 2.49, 3 at 2.55 and 3 at 2.63 Å) [icosahedron]"}, "shortest_distances_of_other_pairs_Å": {"Si–Si": 3.89, "Ni–Ni": 3.9}, "lowest_mixture_of_other_formulas": [{"formula": "Fe8Si", "space_group": "C2/m", "share_of_atoms": 0.514, "formation_energy_eV_per_atom": -0.115, "structure_is_from": "our own calculations"}, {"formula": "Ni2Si", "space_group": "Pnma", "share_of_atoms": 0.257, "formation_energy_eV_per_atom": -0.529, "structure_is_from": "the Materials Project"}, {"formula": "Fe5NiSi2", "space_group": "P-4m2", "share_of_atoms": 0.229, "formation_energy_eV_per_atom": -0.275, "structure_is_by_analogy": true}], "energy_above_that_mixture_meV_per_atom": 4}, "structure": {"cell": {"a": 6.138}, "sites": [["Fe", "12b", 0.0433, 0.1277, 0.7962], ["Ni", "4a", 0.5658, 0.5658, 0.5658], ["Si", "4a", 0.1838, 0.1838, 0.1838]], "relaxed_in": "r²SCAN", "before_relaxation": {"source": "a calculated one from the Materials Project", "space_group": "P2_13", "cell": {"a": 6.11}, "sites": [["Fe", "12b", 0.0435, 0.1277, 0.7963], ["Ni", "4a", 0.565, 0.565, 0.565], ["Si", "4a", 0.1852, 0.1852, 0.1852]]}}, "run_times": {"relaxation_and_ground_state": ["The learned potential PET-OMat, first guess at the structure, which DFT may not use (20 atoms): 8 s on 4 vCPUs (Intel Xeon).", "r²SCAN single point, 7 runs (20 atoms): from 20 s (54 k-points, spin-polarised) to 2.4 min (256 k-points, spin-polarised, light settings) on 4 vCPUs, summing to 11 min.", "r²SCAN single point, 5 runs (20 atoms, 250 k-points, spin-polarised, light settings): 4 to 5 s each on one H100 GPU, summing to 20 s.", "r²SCAN single point, 2 runs (40 atoms, spin-polarised): 55 s (128 k-points, light settings) and 2.4 min (192 k-points) on 16 vCPUs (AMD EPYC).", "r²SCAN relaxation, 2 runs (spin-polarised): 5 s (20 atoms, 250 k-points, 6 steps) and 8 s (40 atoms, 90 k-points, 8 steps) on one H100 GPU.", "r²SCAN relaxation (20 atoms, 250 k-points, spin-polarised, 6 steps): 46 s on 16 vCPUs (AMD EPYC).", "r²SCAN single point (20 atoms, 250 k-points, spin-polarised, light settings): 3.6 min on 4 vCPUs (Intel Xeon Platinum 8259CL).", "r²SCAN single point with band energies (20 atoms, 432 k-points, bands at 69 k-points, spin-polarised): 41 s on 16 vCPUs (AMD EPYC).", "Together these used 2.2 vCPU-hours and 34 s of an H100."]}}